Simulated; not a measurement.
{"material": "amorphous SiO₂/largely crystalline HfO₂ with an oxide layer of 50% B and 50% La", "family": "dipole layers between amorphous silica and largely crystalline hafnia", "design": {"dopant": "B", "codopant": "La", "share": 50}, "added_cations_1e14_per_cm2": {"B": 3.63, "La": 3.63}, "method": "Learned potentials made this structure. NEP89 quenched the two films, and PET-MAD relaxed them, and then, with every mass set to 25 u, melted the middle of the stack at 5000 K, held it at 3200 K for 4.5 ps, cooled it to 1400 K in 9 ps and then to 100 K, and relaxed it. r²SCAN at 500 eV (PAW, Γ point, dipole correction) then relaxed it for up to 12 steps, towards 0.12 eV/Å. Atoms tagged 0 stayed where the potentials put them, and those tagged 2 moved as one body. The undoped stacks' and crystalline oxides' values were calculated beforehand in the DFT code, with the same PAW files. A threshold shift is the vacuum step of a blank, which is the same stack with a layer of HfO₂, less this stack's.", "check_against_measurements": "This method missed its check: for six elements, differences between mean shifts were 0.32 V off, where 0.25 was allowed and predicting no change gives 0.44. That supports a large change's direction, and not its size. The other quantities are unchecked.", "limits": "There is no silicon channel, gate metal or fixed charge, and the layer was put at the interface by hand. The potentials have no explicit long-range electrostatics. PET-MAD's energies favour large dipoles more than r²SCAN's do, so it probably exaggerates differences between layers. The slab's free faces can set its gap. The melt's height is fixed by an assumed volume for each oxide, which the added thickness mostly repeats.", "note": "This is one small glass. Its step scatters from glass to glass by 0.6 to 1.2 V, depending on the layer, so only the mean of many is a prediction. A state's shares are as the DFT code divides it among the atoms, and another division would give other shares.", "zero_of_the_shifts": "The blank only adds HfO₂ to HfO₂, which should shift nothing, yet its vacuum step lies 0.26 ± 0.05 V from that of the stack with no layer, for an unknown cause. So the zero of these shifts is unsure by about that much, and those from the blank were mostly more negative than the measured ones.", "threshold_shift_of_all_cells_V": {"mean": -0.439, "standard_error": 0.071, "cells": 127, "mean_from_the_stack_with_no_layer": -0.179}, "r2SCAN": {"vacuum_step_hafnia_less_silica_eV": -0.819, "slab_gap_eV": 4.21, "highest_filled_state_shares": {"O": 0.94, "Si": 0.0, "Hf": 0.05, "La": 0.0, "B": 0.0}, "lowest_empty_state_shares": {"O": 0.18, "Si": 0.01, "Hf": 0.11, "La": 0.69, "B": 0.01}, "threshold_shift_V": -0.74, "largest_force_left_eV_per_angstrom": 0.116, "dopants": {"B": {"effective_coordination_number": 2.95, "oxygen_bond_angstrom": 1.372, "share_of_its_oxygens_on_Si": 0.25, "share_of_its_oxygens_on_Hf": 0.58}, "La": {"effective_coordination_number": 5.32, "oxygen_bond_angstrom": 2.452, "share_of_its_oxygens_on_Si": 0.32, "share_of_its_oxygens_on_Hf": 0.53}}, "Si_O_Si_bridges": 45, "oxygens_on_one_Si": 6, "O_O_bonds": 0}, "structure_from_the_learned_potentials": {"cell_angstrom": [10.5, 10.5, 29.0], "elements": "O O Si O O O O Si Si O O Si O O O Si O O Si Si Si O O Si O O O Si O O Si Si O O O O O Si Si O O O Si Si O O Si O O Si O O O O O O O O O Si O Si Si O O O O Si Si O O Si O Hf O Hf O Hf Hf O O Hf Hf O O O O Hf O O O O O O O Hf O Hf O Hf O Hf O O Hf O O Hf O O O Hf O Hf O O O O O Hf O O O Hf O O O O Hf Hf O Hf Hf Hf O O O Hf O O O O O Hf O La O O O O B La O B O La O O O O La B O B", "tags": "01110100010100111001001000001100110001001010111011101010000110101111011111221112112122221122211211111212211122222222111112111212122112122221122211111111111111111111", "positions_angstrom": [[2.293, 9.936, 7.106], [7.752, 0.601, 9.958], [5.464, 7.656, 12.074], [2.428, 5.65, 10.596], [10.026, 10.475, 7.311], [10.299, 6.097, 11.92], [7.614, 9.796, 6.002], [3.198, 8.731, 6.512], [0.568, 2.601, 8.579], [3.857, 1.238, 12.42], [9.346, 1.275, 5.214], [4.948, 0.1, 11.981], [1.461, 1.271, 8.587], [9.196, 4.045, 5.346], [5.726, 2.893, 11.953], [6.568, 6.307, 9.703], [6.598, 7.677, 13.22], [6.15, 9.936, 8.158], [1.002, 10.329, 8.006], [6.845, 3.996, 11.58], [3.392, 6.002, 7.388], [3.493, 7.612, 7.664], [7.571, 4.564, 12.876], [0.441, 7.893, 5.711], [5.853, 1.203, 6.196], [0.282, 7.858, 7.353], [1.754, 5.787, 7.454], [6.083, 5.442, 6.653], [8.157, 6.493, 10.065], [5.139, 0.213, 10.393], [0.398, 6.431, 8.163], [9.341, 2.633, 6.135], [6.096, 5.016, 10.538], [3.502, 3.229, 10.606], [2.081, 8.043, 5.439], [0.166, 2.857, 7.037], [4.703, 9.292, 6.03], [2.852, 4.367, 9.671], [6.062, 10.117, 6.541], [10.09, 9.16, 5.13], [1.271, 2.57, 19.173], [6.029, 2.026, 8.657], [3.584, 5.488, 13.449], [9.2, 10.286, 5.906], [0.892, 9.476, 9.414], [1.407, 3.826, 9.176], [0.617, 9.21, 10.984], [9.614, 5.577, 7.568], [9.598, 8.523, 11.132], [4.131, 2.813, 12.043], [9.806, 2.235, 9.459], [6.267, 6.156, 8.096], [3.747, 5.923, 14.972], [4.55, 5.86, 6.187], [0.74, 0.03, 11.9], [10.116, 6.56, 5.2], [7.469, 5.895, 5.88], [5.995, 3.833, 6.657], [8.076, 2.392, 7.115], [6.272, 0.558, 9.315], [4.453, 6.439, 12.472], [9.087, 5.544, 5.991], [8.664, 1.829, 10.485], [3.85, 4.76, 8.358], [1.611, 8.015, 11.525], [1.987, 5.803, 13.115], [5.847, 7.56, 10.488], [1.451, 6.404, 11.69], [6.465, 2.39, 7.139], [7.896, 3.217, 10.644], [0.229, 6.684, 9.686], [9.513, 6.951, 10.751], [6.369, 4.488, 20.19], [8.038, 0.556, 19.847], [4.616, 0.454, 21.86], [8.108, 1.715, 23.439], [2.809, 8.455, 16.686], [9.892, 8.8, 17.775], [2.774, 3.654, 18.349], [6.354, 2.866, 23.868], [4.679, 4.584, 18.052], [6.57, 8.428, 18.298], [9.854, 4.301, 22.337], [7.94, 4.225, 18.106], [4.615, 5.703, 21.855], [9.861, 0.425, 23.814], [1.104, 0.459, 21.856], [4.61, 6.963, 23.436], [1.293, 3.59, 16.878], [6.42, 7.735, 16.437], [9.863, 8.116, 23.866], [8.111, 8.431, 22.053], [4.613, 8.43, 22.048], [6.41, 9.7, 20.19], [9.038, 9.406, 15.999], [4.609, 1.716, 23.439], [6.411, 1.769, 19.856], [4.553, 5.779, 19.781], [6.596, 1.833, 17.108], [6.14, 3.216, 18.427], [0.986, 10.082, 18.154], [1.105, 1.716, 23.438], [9.308, 2.314, 16.455], [1.105, 3.183, 22.047], [1.107, 6.966, 23.433], [6.271, 6.854, 19.413], [0.537, 7.877, 16.184], [10.026, 3.426, 18.09], [6.364, 0.425, 23.811], [4.608, 3.177, 22.044], [2.857, 5.674, 23.799], [9.861, 9.553, 22.34], [8.104, 5.709, 21.856], [2.856, 4.296, 22.334], [8.105, 3.182, 22.049], [1.099, 5.706, 21.853], [3.526, 7.428, 19.788], [3.076, 4.387, 20.202], [9.563, 5.482, 14.98], [8.011, 0.775, 16.254], [4.12, 2.08, 18.621], [2.858, 8.113, 23.865], [2.782, 10.251, 20.086], [4.742, 0.501, 19.697], [9.48, 1.739, 19.2], [6.358, 5.674, 23.812], [8.53, 7.476, 18.511], [6.358, 8.115, 23.87], [2.671, 8.713, 18.661], [6.364, 9.549, 22.342], [8.116, 0.458, 21.858], [0.808, 0.743, 19.776], [8.15, 5.615, 19.584], [6.356, 4.3, 22.339], [7.791, 1.386, 14.304], [9.856, 2.867, 23.866], [2.858, 0.424, 23.807], [8.11, 6.963, 23.44], [2.857, 2.865, 23.864], [4.693, 9.52, 18.289], [9.784, 9.849, 20.185], [1.11, 8.433, 22.042], [9.854, 5.675, 23.809], [2.861, 9.549, 22.34], [2.213, 5.752, 18.038], [4.567, 8.336, 15.034], [0.542, 2.033, 13.295], [10.367, 5.542, 17.992], [6.381, 10.2, 15.027], [9.616, 4.397, 20.156], [0.979, 6.242, 18.389], [8.285, 7.394, 14.874], [9.292, 1.414, 11.909], [1.775, 8.366, 15.718], [7.987, 10.034, 18.09], [1.265, 5.557, 15.642], [2.18, 8.432, 14.47], [3.696, 3.887, 13.181], [4.557, 9.043, 12.342], [6.364, 0.362, 12.704], [9.215, 3.317, 14.025], [6.801, 0.469, 13.985], [0.873, 7.559, 18.813], [0.1, 1.164, 12.397]]}, "structure_after_r2SCAN": {"cell_angstrom": [10.5, 10.5, 29.0], "elements": "O O Si O O O O Si Si O O Si O O O Si O O Si Si Si O O Si O O O Si O O Si Si O O O O O Si Si O O O Si Si O O Si O O Si O O O O O O O O O Si O Si Si O O O O Si Si O O Si O Hf O Hf O Hf Hf O O Hf Hf O O O O Hf O O O O O O O Hf O Hf O Hf O Hf O O Hf O O Hf O O O Hf O Hf O O O O O Hf O O O Hf O O O O Hf Hf O Hf Hf Hf O O O Hf O O O O O Hf O La O O O O B La O B O La O O O O La B O B", "tags": "01110100010100111001001000001100110001001010111011101010000110101111011111221112112122221122211211111212211122222222111112111212122112122221122211111111111111111111", "positions_angstrom": [[2.293, 9.936, 7.106], [7.759, 0.583, 9.943], [5.439, 7.648, 12.085], [2.427, 5.649, 10.587], [10.026, 10.475, 7.311], [10.311, 6.107, 11.905], [7.614, 9.796, 6.002], [3.198, 8.731, 6.512], [0.568, 2.601, 8.579], [3.849, 1.24, 12.408], [9.346, 1.275, 5.214], [4.931, 0.095, 11.972], [1.461, 1.271, 8.587], [9.196, 4.045, 5.346], [5.716, 2.924, 11.994], [6.577, 6.312, 9.71], [6.555, 7.671, 13.243], [6.15, 9.936, 8.158], [1.002, 10.329, 8.006], [6.857, 3.992, 11.598], [3.392, 6.002, 7.388], [3.493, 7.612, 7.664], [7.593, 4.578, 12.878], [0.441, 7.893, 5.711], [5.853, 1.203, 6.196], [0.282, 7.858, 7.353], [1.754, 5.787, 7.454], [6.083, 5.442, 6.653], [8.161, 6.538, 10.065], [5.139, 0.213, 10.386], [0.398, 6.431, 8.163], [9.341, 2.633, 6.135], [6.143, 4.996, 10.519], [3.514, 3.23, 10.607], [2.081, 8.043, 5.439], [0.166, 2.857, 7.037], [4.703, 9.292, 6.03], [2.855, 4.364, 9.676], [6.062, 10.117, 6.541], [10.09, 9.16, 5.13], [1.203, 2.498, 19.172], [6.029, 2.026, 8.657], [3.581, 5.482, 13.455], [9.2, 10.286, 5.906], [0.915, 9.468, 9.399], [1.414, 3.819, 9.173], [0.663, 9.208, 10.975], [9.614, 5.577, 7.568], [9.636, 8.546, 11.119], [4.124, 2.819, 12.054], [9.803, 2.243, 9.458], [6.267, 6.156, 8.096], [3.768, 5.926, 14.97], [4.55, 5.86, 6.187], [0.83, 0.025, 11.882], [10.116, 6.56, 5.2], [7.469, 5.895, 5.88], [5.995, 3.833, 6.657], [8.076, 2.392, 7.115], [6.274, 0.56, 9.315], [4.438, 6.413, 12.447], [9.087, 5.544, 5.991], [8.685, 1.791, 10.496], [3.85, 4.76, 8.358], [1.65, 8.008, 11.509], [1.986, 5.793, 13.112], [5.831, 7.545, 10.499], [1.464, 6.402, 11.694], [6.465, 2.39, 7.139], [7.908, 3.163, 10.708], [0.232, 6.69, 9.677], [9.527, 6.972, 10.747], [6.285, 4.412, 20.201], [7.965, 0.502, 19.866], [4.527, 0.375, 21.873], [8.019, 1.637, 23.452], [2.734, 8.472, 16.691], [9.822, 8.748, 17.823], [2.71, 3.585, 18.367], [6.265, 2.788, 23.881], [4.608, 4.527, 18.063], [6.503, 8.369, 18.342], [9.766, 4.223, 22.35], [7.863, 4.165, 18.114], [4.527, 5.625, 21.868], [9.772, 0.346, 23.826], [1.016, 0.38, 21.869], [4.521, 6.884, 23.45], [1.232, 3.555, 16.882], [6.322, 7.714, 16.47], [9.775, 8.038, 23.879], [8.023, 8.353, 22.066], [4.524, 8.352, 22.061], [6.341, 9.635, 20.202], [8.943, 9.324, 16.022], [4.52, 1.637, 23.452], [6.342, 1.705, 19.868], [4.478, 5.714, 19.799], [6.542, 1.756, 17.138], [6.069, 3.15, 18.441], [0.907, 10.03, 18.176], [1.017, 1.638, 23.451], [9.246, 2.237, 16.466], [1.016, 3.104, 22.06], [1.019, 6.888, 23.446], [6.198, 6.783, 19.43], [0.472, 7.842, 16.215], [9.965, 3.356, 18.092], [6.276, 0.347, 23.824], [4.519, 3.099, 22.058], [2.769, 5.595, 23.812], [9.772, 9.475, 22.353], [8.015, 5.63, 21.869], [2.768, 4.218, 22.347], [8.017, 3.103, 22.062], [1.011, 5.628, 21.866], [3.478, 7.383, 19.782], [3.0, 4.311, 20.213], [9.569, 5.404, 15.024], [7.942, 0.708, 16.266], [4.054, 2.014, 18.633], [2.77, 8.035, 23.878], [2.706, 10.189, 20.099], [4.67, 0.442, 19.711], [9.41, 1.676, 19.217], [6.27, 5.595, 23.825], [8.453, 7.412, 18.528], [6.27, 8.037, 23.883], [2.608, 8.67, 18.675], [6.275, 9.47, 22.355], [8.027, 0.38, 21.871], [0.727, 0.682, 19.796], [8.072, 5.537, 19.601], [6.268, 4.222, 22.352], [7.77, 1.356, 14.305], [9.767, 2.789, 23.879], [2.77, 0.346, 23.82], [8.021, 6.885, 23.454], [2.768, 2.787, 23.877], [4.633, 9.479, 18.293], [9.703, 9.779, 20.189], [1.022, 8.355, 22.056], [9.766, 5.596, 23.822], [2.773, 9.471, 22.352], [2.164, 5.706, 18.071], [4.511, 8.354, 15.07], [0.582, 2.047, 13.246], [10.308, 5.477, 18.054], [6.292, 10.22, 15.016], [9.528, 4.318, 20.17], [0.922, 6.183, 18.427], [8.222, 7.287, 14.934], [9.34, 1.324, 11.887], [1.7, 8.331, 15.736], [7.919, 9.974, 18.11], [1.265, 5.553, 15.68], [2.104, 8.346, 14.482], [3.665, 3.878, 13.195], [4.535, 9.041, 12.333], [6.35, 0.367, 12.686], [9.213, 3.269, 14.017], [6.759, 0.468, 13.98], [0.816, 7.508, 18.829], [0.16, 1.146, 12.369]]}, "run_times": ["melt and quench of 2 cells with the learned potential PET-MAD, 64 runs (164 atoms): 2,577 to 6,967 s each on 4 vCPUs (AMD EPYC, Intel Xeon).", "r²SCAN relaxation, 128 runs (164 atoms): 108 to 1,309 s each on 16 vCPUs (AMD EPYC, Intel Xeon).", "HSE06 single point, 4 runs (164 atoms): 462 to 639 s each on 16 vCPUs (AMD EPYC)."]}